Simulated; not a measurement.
{"material": "MgS₀.₆₂₅Te₀.₃₇₅/AlP₀.₅Sb₀.₅ on InP(110)", "family": "junctions between semiconductors of different families", "design": {"substrate": "InP", "face": "110", "first": "MgS0.625Te0.375", "second": "AlP0.5Sb0.5"}, "junction": "MgS₀.₆₂₅Te₀.₃₇₅/AlP₀.₅Sb₀.₅ on InP(110)", "substrate": "InP", "face": "110", "method": "VASP. Each layer is strained to the substrate's lattice and relaxed in r²SCAN+rVV10. Its band edges are HSE06's, plus the shift that spin–orbit coupling gives the valence edge in r²SCAN. A superlattice of the two, relaxed in r²SCAN, lines them up. An alloy's conduction edge is the centre of its lowest unfolded valley. Its valence edge comes from the centre of its cell's three top levels, split again by the standard three-band formula, with its parents' calculated splitting under this strain and the cell's own strength of spin–orbit coupling.", "check_against_measurements": {"summary": "Against 14 measured junctions between families, the barrier for holes missed by 0.38 eV on average and by up to 0.75. Ten have germanium or its tin alloy as one side, six of them from one laboratory, and all ten steps came out too large in size. Only two join a III–V to a II–VI, and both came out about 0.2 eV too small. The other two, with silicon and copper chloride, came out 0.6 eV too small, and silicon-rich layers were left out of these rules after that was seen. Ten were measured on (001), where the offset depends on the interface's make-up, and all were calculated on (110). Barriers for electrons missed by 0.34 on average, their changes were no better than predicting none, and the gaps weren't scored.", "properties": {"barrier for holes": {"bar": "missed, with values 0.38 eV off on average against a bar of 0.34, though its error in a change is 0.17 where predicting no change has 0.49", "least_change_taken_as_resolved": "0.65 eV"}}, "failed": {"barrier for electrons": "an error in a change of 0.34 eV, against a bar of 0.17 and 0.33 for predicting no change"}}, "limits": "The atoms are at rest and the interfaces abrupt. Each layer is taken as coherent and uniform, whether or not it could be grown so. This method's gaps are mostly too small, by up to about 0.3 eV in cubic III–V compounds, 0.5 in cubic II–VI ones and 0.9 in ZnO, so it can close a narrow gap that is really open. Real interfaces between families mix and dope each other, which is left out. Against the centre of the top levels in cells of 256 atoms, in r²SCAN without spin–orbit coupling, an alloy's valence edge was mostly within 0.04 eV, but up to 0.12 too low in alloys of very unlike anions, whose highest, partly localised level lay up to 0.18 above it. The small cell also mixes the valleys, so the conduction edge can lie 0.3 eV above the cell's lowest level, and is then uncertain by about 0.1.", "definition": "A barrier is the step in energy that a carrier meets in passing from the first layer into the second, as the mean of the superlattice's two interfaces. For electrons it is the second layer's conduction edge less the first's, and for holes the first layer's valence edge less the second's.", "barriers_eV": {"HSE06": {"electrons": -0.218, "holes": -1.178}, "HSE06 with spin–orbit coupling": {"electrons": -0.218, "holes": -1.148}}, "alignment_as_calculated": "of type I, with both carriers in the second layer, though its smaller barrier is near enough to zero for the method's error to change the type", "first_layer": {"material": "MgS0.625Te0.375", "cell": "one special quasirandom structure of 32 atoms", "unstrained_a_by_Vegards_law_A": 5.949, "mean_strain_in_plane_percent": -1.08, "strain_along_growth_axis_percent": 0.71, "mean_tensile_stress_in_plane_GPa": -0.7, "mean_bond_lengths_A": {"Mg–S": 2.472, "Mg–Te": 2.738}, "band_gap_eV": {"HSE06": 2.94, "HSE06 with spin–orbit coupling": 2.818}, "HSE06_valleys_above_conduction_edge_eV": {"Γ": [0.0], "X": [0.36, 0.36, 0.33], "Δ": [0.54, 0.54, 0.51], "L": [1.41, 1.4, 1.33, 1.33]}, "splitting_of_top_two_valence_bands_from_its_parents_under_this_strain_eV": 0.078, "small_cells_own_highest_level_above_the_valence_edge_eV": 0.071, "structure_before_relaxing": {"cell_A": [[8.323, 0.0, 0.0], [0.0, 11.77, 0.0], [0.0, 0.0, 8.468]], "symbols": ["Mg", "S", "Mg", "S", "Mg", "S", "Mg", "S", "Mg", "S", "Mg", "S", "Mg", "S", "Mg", "Te", "Mg", "S", "Mg", "S", "Mg", "S", "Mg", "Te", "Mg", "Te", "Mg", "Te", "Mg", "Te", "Mg", "Te"], "positions_A": [[0.0, 0.0, 1.058], [0.0, 1.471, 3.175], [2.081, 2.942, 3.175], [2.081, 4.414, 1.058], [0.0, 0.0, 5.292], [0.0, 1.471, 7.409], [2.081, 2.942, 7.409], [2.081, 4.414, 5.292], [0.0, 5.885, 1.058], [0.0, 7.356, 3.175], [2.081, 8.828, 3.175], [2.081, 10.299, 1.058], [0.0, 5.885, 5.292], [0.0, 7.356, 7.409], [2.081, 8.828, 7.409], [2.081, 10.299, 5.292], [4.161, 0.0, 1.058], [4.161, 1.471, 3.175], [6.242, 2.942, 3.175], [6.242, 4.414, 1.058], [4.161, 0.0, 5.292], [4.161, 1.471, 7.409], [6.242, 2.942, 7.409], [6.242, 4.414, 5.292], [4.161, 5.885, 1.058], [4.161, 7.356, 3.175], [6.242, 8.828, 3.175], [6.242, 10.299, 1.058], [4.161, 5.885, 5.292], [4.161, 7.356, 7.409], [6.242, 8.828, 7.409], [6.242, 10.299, 5.292]]}, "structure_after_relaxing": {"cell_A": [[8.323, 0.0, 0.0], [0.0, 11.77, 0.0], [0.0, 0.0, 8.473]], "symbols": ["Mg", "S", "Mg", "S", "Mg", "S", "Mg", "S", "Mg", "S", "Mg", "S", "Mg", "S", "Mg", "Te", "Mg", "S", "Mg", "S", "Mg", "S", "Mg", "Te", "Mg", "Te", "Mg", "Te", "Mg", "Te", "Mg", "Te"], "positions_A": [[0.174, 0.194, 1.072], [0.089, 1.561, 3.112], [2.078, 2.999, 3.159], [2.004, 4.31, 1.063], [0.005, 0.421, 5.308], [0.058, 1.56, 7.498], [2.031, 3.007, 7.44], [1.99, 4.268, 5.295], [0.005, 5.799, 1.059], [0.072, 7.232, 3.119], [1.905, 8.885, 2.997], [2.031, 10.391, 1.06], [0.191, 5.974, 5.285], [0.072, 7.226, 7.463], [1.897, 8.89, 7.597], [2.06, 10.401, 5.296], [3.952, 0.154, 1.051], [4.114, 1.588, 3.097], [6.29, 2.785, 2.968], [6.323, 4.298, 1.05], [4.152, 0.408, 5.305], [4.081, 1.602, 7.494], [6.254, 2.787, 7.605], [6.334, 4.262, 5.287], [4.165, 5.472, 1.048], [4.103, 7.247, 3.112], [6.425, 8.681, 3.192], [6.259, 10.401, 1.066], [3.981, 5.639, 5.285], [4.095, 7.249, 7.459], [6.423, 8.672, 7.422], [6.26, 10.418, 5.308]]}}, "second_layer": {"material": "AlP0.5Sb0.5", "cell": "one special quasirandom structure of 32 atoms", "unstrained_a_by_Vegards_law_A": 5.814, "mean_strain_in_plane_percent": 1.22, "strain_along_growth_axis_percent": -0.88, "mean_tensile_stress_in_plane_GPa": 2.2, "mean_bond_lengths_A": {"Al–P": 2.422, "Al–Sb": 2.652}, "band_gap_eV": {"HSE06": 1.544, "HSE06 with spin–orbit coupling": 1.453}, "HSE06_valleys_above_conduction_edge_eV": {"X": [0.07, 0.07, 0.0], "Δ": [0.17, 0.17, 0.1], "L": [0.55, 0.56, 0.74, 0.74], "Γ": [0.82]}, "splitting_of_top_two_valence_bands_from_its_parents_under_this_strain_eV": 0.105, "small_cells_own_highest_level_above_the_valence_edge_eV": 0.144, "structure_before_relaxing": {"cell_A": [[8.323, 0.0, 0.0], [0.0, 11.77, 0.0], [0.0, 0.0, 8.163]], "symbols": ["Al", "P", "Al", "P", "Al", "P", "Al", "P", "Al", "Sb", "Al", "P", "Al", "P", "Al", "Sb", "Al", "Sb", "Al", "P", "Al", "P", "Al", "Sb", "Al", "Sb", "Al", "Sb", "Al", "Sb", "Al", "Sb"], "positions_A": [[0.0, 0.0, 1.02], [0.0, 1.471, 3.061], [2.081, 2.942, 3.061], [2.081, 4.414, 1.02], [0.0, 0.0, 5.102], [0.0, 1.471, 7.142], [2.081, 2.942, 7.142], [2.081, 4.414, 5.102], [0.0, 5.885, 1.02], [0.0, 7.356, 3.061], [2.081, 8.828, 3.061], [2.081, 10.299, 1.02], [0.0, 5.885, 5.102], [0.0, 7.356, 7.142], [2.081, 8.828, 7.142], [2.081, 10.299, 5.102], [4.161, 0.0, 1.02], [4.161, 1.471, 3.061], [6.242, 2.942, 3.061], [6.242, 4.414, 1.02], [4.161, 0.0, 5.102], [4.161, 1.471, 7.142], [6.242, 2.942, 7.142], [6.242, 4.414, 5.102], [4.161, 5.885, 1.02], [4.161, 7.356, 3.061], [6.242, 8.828, 3.061], [6.242, 10.299, 1.02], [4.161, 5.885, 5.102], [4.161, 7.356, 7.142], [6.242, 8.828, 7.142], [6.242, 10.299, 5.102]]}, "structure_after_relaxing": {"cell_A": [[8.323, 0.0, 0.0], [0.0, 11.77, 0.0], [0.0, 0.0, 8.15]], "symbols": ["Al", "P", "Al", "P", "Al", "P", "Al", "P", "Al", "Sb", "Al", "P", "Al", "P", "Al", "Sb", "Al", "Sb", "Al", "P", "Al", "P", "Al", "Sb", "Al", "Sb", "Al", "Sb", "Al", "Sb", "Al", "Sb"], "positions_A": [[0.14, 0.158, 1.001], [0.061, 1.565, 2.998], [1.935, 3.067, 3.046], [2.037, 4.336, 0.978], [0.016, 0.315, 5.093], [0.04, 1.565, 7.175], [2.058, 2.935, 7.154], [2.009, 4.32, 5.145], [0.017, 5.711, 0.881], [0.052, 7.291, 3.022], [2.07, 8.996, 2.867], [2.015, 10.404, 0.942], [0.166, 5.863, 5.26], [0.075, 7.264, 7.197], [1.923, 8.819, 7.285], [2.036, 10.383, 5.132], [3.992, 0.006, 0.857], [4.132, 1.549, 3.022], [6.417, 2.934, 2.885], [6.3, 4.334, 0.958], [4.16, 0.164, 5.29], [4.11, 1.577, 7.204], [6.251, 2.804, 7.273], [6.276, 4.358, 5.122], [4.163, 5.555, 1.002], [4.091, 7.28, 3.0], [6.231, 8.816, 3.066], [6.276, 10.382, 0.967], [3.961, 5.702, 5.097], [4.124, 7.293, 7.175], [6.434, 8.643, 7.142], [6.301, 10.391, 5.162]]}}, "superlattice_before_relaxing": {"cell_A": [[8.323, 0.0, 0.0], [0.0, 11.77, 0.0], [0.0, 0.0, 33.246]], "symbols": ["Mg", "S", "Mg", "S", "Mg", "S", "Mg", "S", "Mg", "S", "Mg", "S", "Mg", "S", "Mg", "Te", "Mg", "S", "Mg", "S", "Mg", "S", "Mg", "Te", "Mg", "Te", "Mg", "Te", "Mg", "Te", "Mg", "Te", "Mg", "S", "Mg", "S", "Mg", "S", "Mg", "S", "Mg", "S", "Mg", "S", "Mg", "S", "Mg", "Te", "Mg", "S", "Mg", "S", "Mg", "S", "Mg", "Te", "Mg", "Te", "Mg", "Te", "Mg", "Te", "Mg", "Te", "Al", "P", "Al", "P", "Al", "P", "Al", "P", "Al", "Sb", "Al", "P", "Al", "P", "Al", "Sb", "Al", "Sb", "Al", "P", "Al", "P", "Al", "Sb", "Al", "Sb", "Al", "Sb", "Al", "Sb", "Al", "Sb", "Al", "P", "Al", "P", "Al", "P", "Al", "P", "Al", "Sb", "Al", "P", "Al", "P", "Al", "Sb", "Al", "Sb", "Al", "P", "Al", "P", "Al", "Sb", "Al", "Sb", "Al", "Sb", "Al", "Sb", "Al", "Sb"], "positions_A": [[0.174, 0.194, 1.072], [0.089, 1.561, 3.112], [2.078, 2.999, 3.159], [2.004, 4.31, 1.063], [0.005, 0.421, 5.308], [0.058, 1.56, 7.498], [2.031, 3.007, 7.44], [1.99, 4.268, 5.295], [0.005, 5.799, 1.059], [0.072, 7.232, 3.119], [1.905, 8.885, 2.997], [2.031, 10.391, 1.06], [0.191, 5.974, 5.285], [0.072, 7.226, 7.463], [1.897, 8.89, 7.597], [2.06, 10.401, 5.296], [3.952, 0.154, 1.051], [4.114, 1.588, 3.097], [6.29, 2.785, 2.968], [6.323, 4.298, 1.05], [4.152, 0.408, 5.305], [4.081, 1.602, 7.494], [6.254, 2.787, 7.605], [6.334, 4.262, 5.287], [4.165, 5.472, 1.048], [4.103, 7.247, 3.112], [6.425, 8.681, 3.192], [6.259, 10.401, 1.066], [3.981, 5.639, 5.285], [4.095, 7.249, 7.459], [6.423, 8.672, 7.422], [6.26, 10.418, 5.308], [0.174, 0.194, 9.545], [0.089, 1.561, 11.585], [2.078, 2.999, 11.632], [2.004, 4.31, 9.536], [0.005, 0.421, 13.781], [0.058, 1.56, 15.971], [2.031, 3.007, 15.913], [1.99, 4.268, 13.768], [0.005, 5.799, 9.532], [0.072, 7.232, 11.592], [1.905, 8.885, 11.471], [2.031, 10.391, 9.534], [0.191, 5.974, 13.758], [0.072, 7.226, 15.936], [1.897, 8.89, 16.07], [2.06, 10.401, 13.769], [3.952, 0.154, 9.525], [4.114, 1.588, 11.57], [6.29, 2.785, 11.441], [6.323, 4.298, 9.523], [4.152, 0.408, 13.779], [4.081, 1.602, 15.967], [6.254, 2.787, 16.078], [6.334, 4.262, 13.76], [4.165, 5.472, 9.521], [4.103, 7.247, 11.586], [6.425, 8.681, 11.665], [6.259, 10.401, 9.539], [3.981, 5.639, 13.758], [4.095, 7.249, 15.932], [6.423, 8.672, 15.895], [6.26, 10.418, 13.781], [0.14, 0.158, 17.947], [0.061, 1.565, 19.944], [1.935, 3.067, 19.992], [2.037, 4.336, 17.924], [0.016, 0.315, 22.04], [0.04, 1.565, 24.122], [2.058, 2.935, 24.1], [2.009, 4.32, 22.091], [0.017, 5.711, 17.828], [0.052, 7.291, 19.968], [2.07, 8.996, 19.813], [2.015, 10.404, 17.888], [0.166, 5.863, 22.206], [0.075, 7.264, 24.144], [1.923, 8.819, 24.231], [2.036, 10.383, 22.078], [3.992, 0.006, 17.803], [4.132, 1.549, 19.968], [6.417, 2.934, 19.831], [6.3, 4.334, 17.904], [4.16, 0.164, 22.236], [4.11, 1.577, 24.15], [6.251, 2.804, 24.219], [6.276, 4.358, 22.069], [4.163, 5.555, 17.948], [4.091, 7.28, 19.946], [6.231, 8.816, 20.012], [6.276, 10.382, 17.913], [3.961, 5.702, 22.044], [4.124, 7.293, 24.122], [6.434, 8.643, 24.088], [6.301, 10.391, 22.108], [0.14, 0.158, 26.097], [0.061, 1.565, 28.094], [1.935, 3.067, 28.142], [2.037, 4.336, 26.074], [0.016, 0.315, 30.19], [0.04, 1.565, 32.271], [2.058, 2.935, 32.25], [2.009, 4.32, 30.241], [0.017, 5.711, 25.977], [0.052, 7.291, 28.118], [2.07, 8.996, 27.963], [2.015, 10.404, 26.038], [0.166, 5.863, 30.356], [0.075, 7.264, 32.293], [1.923, 8.819, 32.381], [2.036, 10.383, 30.228], [3.992, 0.006, 25.953], [4.132, 1.549, 28.118], [6.417, 2.934, 27.981], [6.3, 4.334, 26.054], [4.16, 0.164, 30.386], [4.11, 1.577, 32.3], [6.251, 2.804, 32.369], [6.276, 4.358, 30.219], [4.163, 5.555, 26.098], [4.091, 7.28, 28.096], [6.231, 8.816, 28.162], [6.276, 10.382, 26.063], [3.961, 5.702, 30.193], [4.124, 7.293, 32.271], [6.434, 8.643, 32.238], [6.301, 10.391, 30.258]]}, "superlattice_after_relaxing": {"cell_A": [[8.323, 0.0, 0.0], [0.0, 11.77, 0.0], [0.0, 0.0, 33.246]], "symbols": ["Mg", "S", "Mg", "S", "Mg", "S", "Mg", "S", "Mg", "S", "Mg", "S", "Mg", "S", "Mg", "Te", "Mg", "S", "Mg", "S", "Mg", "S", "Mg", "Te", "Mg", "Te", "Mg", "Te", "Mg", "Te", "Mg", "Te", "Mg", "S", "Mg", "S", "Mg", "S", "Mg", "S", "Mg", "S", "Mg", "S", "Mg", "S", "Mg", "Te", "Mg", "S", "Mg", "S", "Mg", "S", "Mg", "Te", "Mg", "Te", "Mg", "Te", "Mg", "Te", "Mg", "Te", "Al", "P", "Al", "P", "Al", "P", "Al", "P", "Al", "Sb", "Al", "P", "Al", "P", "Al", "Sb", "Al", "Sb", "Al", "P", "Al", "P", "Al", "Sb", "Al", "Sb", "Al", "Sb", "Al", "Sb", "Al", "Sb", "Al", "P", "Al", "P", "Al", "P", "Al", "P", "Al", "Sb", "Al", "P", "Al", "P", "Al", "Sb", "Al", "Sb", "Al", "P", "Al", "P", "Al", "Sb", "Al", "Sb", "Al", "Sb", "Al", "Sb", "Al", "Sb"], "positions_A": [[0.171, 0.136, 0.944], [0.073, 1.417, 3.061], [2.05, 2.855, 3.102], [2.004, 4.192, 0.964], [0.016, 0.281, 5.263], [0.066, 1.393, 7.474], [2.044, 2.831, 7.424], [1.989, 4.081, 5.274], [0.009, 5.738, 1.051], [0.069, 7.055, 3.181], [1.893, 8.7, 2.944], [2.02, 10.252, 1.007], [0.207, 5.791, 5.32], [0.071, 7.068, 7.464], [1.901, 8.729, 7.558], [2.044, 10.229, 5.242], [3.966, 0.073, 1.053], [4.085, 1.45, 3.128], [6.259, 2.619, 2.93], [6.324, 4.162, 1.0], [4.126, 0.238, 5.301], [4.09, 1.433, 7.484], [6.266, 2.624, 7.584], [6.342, 4.089, 5.259], [4.17, 5.405, 0.951], [4.086, 7.052, 3.139], [6.414, 8.483, 3.217], [6.277, 10.266, 1.128], [3.981, 5.446, 5.31], [4.102, 7.083, 7.466], [6.426, 8.523, 7.378], [6.259, 10.281, 5.28], [0.177, 0.035, 9.528], [0.064, 1.392, 11.582], [2.042, 2.828, 11.605], [2.005, 4.143, 9.516], [0.005, 0.294, 13.814], [0.064, 1.462, 16.064], [2.06, 2.933, 15.99], [1.992, 4.073, 13.757], [0.01, 5.622, 9.514], [0.07, 7.056, 11.571], [1.897, 8.72, 11.431], [2.033, 10.228, 9.498], [0.196, 5.766, 13.714], [0.073, 7.074, 15.874], [1.865, 8.817, 16.105], [2.025, 10.234, 13.731], [3.965, -0.017, 9.509], [4.086, 1.429, 11.537], [6.264, 2.615, 11.428], [6.32, 4.127, 9.509], [4.126, 0.212, 13.711], [4.077, 1.443, 15.91], [6.234, 2.712, 16.175], [6.337, 4.058, 13.759], [4.166, 5.308, 9.533], [4.1, 7.079, 11.609], [6.429, 8.516, 11.626], [6.267, 10.234, 9.504], [3.987, 5.434, 13.762], [4.093, 7.157, 15.882], [6.447, 8.602, 15.893], [6.267, 10.277, 13.715], [0.142, 0.234, 18.07], [0.057, 1.728, 19.983], [1.937, 3.227, 20.04], [2.041, 4.475, 18.009], [0.015, 0.471, 22.066], [0.041, 1.731, 24.134], [2.062, 3.101, 24.124], [2.014, 4.49, 22.121], [0.018, 5.78, 17.858], [0.052, 7.47, 19.928], [2.077, 9.172, 19.837], [2.025, 10.566, 17.928], [0.168, 6.034, 22.192], [0.079, 7.427, 24.147], [1.927, 8.982, 24.26], [2.037, 10.543, 22.109], [4.004, 0.091, 17.834], [4.141, 1.714, 19.95], [6.421, 3.11, 19.872], [6.296, 4.486, 17.954], [4.164, 0.322, 22.231], [4.114, 1.737, 24.154], [6.253, 2.971, 24.244], [6.277, 4.53, 22.102], [4.162, 5.646, 18.034], [4.1, 7.464, 19.937], [6.235, 9.004, 19.997], [6.286, 10.507, 17.859], [3.965, 5.874, 22.04], [4.127, 7.456, 24.125], [6.437, 8.806, 24.108], [6.302, 10.546, 22.121], [0.141, 0.318, 26.098], [0.064, 1.729, 28.078], [1.94, 3.23, 28.156], [2.041, 4.502, 26.094], [0.019, 0.466, 30.146], [0.037, 1.694, 32.182], [2.053, 3.007, 32.17], [2.013, 4.495, 30.255], [0.019, 5.879, 25.994], [0.055, 7.452, 28.149], [2.076, 9.154, 27.991], [2.019, 10.567, 26.066], [0.17, 6.04, 30.41], [0.075, 7.414, 32.366], [1.946, 8.89, 32.345], [2.043, 10.543, 30.26], [3.997, 0.171, 25.969], [4.136, 1.705, 28.146], [6.418, 3.099, 28.007], [6.302, 4.497, 26.081], [4.159, 0.33, 30.431], [4.115, 1.721, 32.348], [6.26, 2.884, 32.292], [6.276, 4.545, 30.238], [4.167, 5.719, 26.102], [4.092, 7.438, 28.1], [6.228, 8.973, 28.2], [6.278, 10.539, 26.093], [3.962, 5.884, 30.213], [4.137, 7.403, 32.327], [6.427, 8.739, 32.216], [6.298, 10.554, 30.303]]}, "run_times": ["r²SCAN+rVV10 relaxation of a strained layer in VASP, 2 runs (32 atoms): 1,909 to 5,621 s each on 16 vCPUs (AMD EPYC, Intel Xeon).", "r²SCAN and HSE06 levels of a strained layer in VASP, 2 runs (32 atoms): 896 to 1,339 s each on 16 vCPUs (AMD EPYC, Intel Xeon).", "r²SCAN levels of a strained layer, without and with spin–orbit coupling, in VASP, 2 runs (32 atoms): 584 to 605 s each on 16 vCPUs (AMD EPYC, Intel Xeon).", "r²SCAN relaxation of the superlattice in VASP (128 atoms): 1,894 s on 60 vCPUs (Intel Xeon)."]}